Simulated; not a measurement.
{"material": "Sn(100) on W₂C(111) (ζ-Fe₂N structure)", "family": "metal films on conducting carbides and nitrides", "design": {"metal": "Sn(100)", "substrate": "W2C(111)"}, "interface": "Sn(100) on W₂C(111) (ζ-Fe₂N structure)", "metal_structure": "β-tin", "model": "A clean film on a clean face, at 0 K. It is strained to a common cell with at least six of its atoms to a layer, and never to a smaller one or a multiple of that, even where the two lattices match, so it usually meets the face at many different sites. The work of adhesion is the work to part them, or twice the metal's surface energy if that is less. The contact angle follows from it by the Young–Dupré equation.", "method": "r²SCAN+rVV10 with PAW at 450 eV, in the DFT code. The learned potential PET-MAD searched for the face's reconstruction and the film's placing, and DFT relaxed the lowest that it found, with the ceramic's lower half held and the film's outer layers rigid. There is no dipole correction. Each material's crystal and surface energy, and an insulator's band edges, were calculated once beforehand, and aren't among this design's timed runs.", "check_against_measurements": {"summary": "The work of adhesion was compared with published wetting, mostly read at second hand (Samsonov 1980, Xiao 1996, Nicholas 1998, Frage 2002, and others). Nearly all is of liquid drops, whose works were divided by 0.78, the median ratio of the liquids' measured tensions to the calculated surface energies. Only six pairs on these crystals were scored, too few for a verdict. Changes between Ag, Cu, Co and Ni on TiN were 0.89 J/m² off, against 1.68 for predicting none. The one change of substrate was 2.7 J/m² off, against a single doubtful angle for Co on ZrN, so the least change is supported only for a change of metal. On TiN and TiC, Ag, Cu, Co and Sn came out 0.5 to 1.2 J/m² too high. Pairs that reacted in the laboratory or were disputed were left out, though some are allowed here, such as Co on TiC. The angle was not scored, and the height is unchecked. Those six are all on the rock salt structure. Two that were found later, Cu on Mo₂C and Ag on Ti₂SnC, were missed by 0.1 and 0.2 J/m². The second was calculated to wet fully, so its value is just twice silver's surface energy. The other structures are unchecked, as are films of Sb, Bi and compounds.", "properties": {"work of adhesion": {"bar": "missed, with an error in a change of 1.30 J/m² where at most 0.45 was allowed, on 4 independent changes where 8 were needed", "least_change_taken_as_resolved": "1.5 J/m²"}}}, "known_limit": "The work to part is the strained film's, while the metal's surface energy is the unstrained one. The contact angle, the cap on the work of adhesion and any interface energy therefore mix the two, and may be biased where the strain changes the film's area by over 5%, as it does in this cell. The size of that bias wasn't calculated.", "work_of_adhesion_J_per_m2": 1.19, "work_to_part_J_per_m2": 2.37, "work_to_part_before_sides_relax_J_per_m2": 3.07, "work_to_part_by_PET_MAD_J_per_m2": 1.96, "given_back_as_sides_relax_J_per_m2": {"film": 0.4, "ceramic": 0.29}, "contact_angle_degrees": 0, "metal_surface_energy_J_per_m2": 0.59, "ceramic_surface_energy_mean_of_both_faces_J_per_m2": 3.06, "first_layer_above_highest_ceramic_atom_angstrom": 1.59, "first_layer_to_nearest_ceramic_atom": {"Sn–W": {"least_angstrom": 2.75, "mean_angstrom": 2.9, "film_atoms": 10, "film_atoms_near_the_least": 8, "near_means_within_angstrom": 0.35}, "Sn–C": {"least_angstrom": 2.59, "mean_angstrom": 3.14, "film_atoms": 10, "film_atoms_near_the_least": 3, "near_means_within_angstrom": 0.35}}, "in_the_top_angstrom_of_a_cell_of_the_bare_face": "3 W and 3 C", "area_angstrom2": 98.1, "film_principal_strains": [0.0535, 0.0064], "angle_as_laid_between_film_shortest_in_plane_bond_and_face_shortest_repeat_degrees": 12.6, "k_mesh": [4, 2, 1], "crystals": ["W₂C is indexed in Pbcn, with a = 4.710 Å, b = 6.064 Å, c = 5.195 Å, as DFT relaxed it. It started from the Materials Project's entry mp-2034, which PET-MAD relaxed first."], "structure_relaxed_by_PET_MAD": {"cell_angstrom": [[7.013, 0.0, 0.0], [0.685, 13.993, 0.0], [0.0, 0.0, 29.762]], "elements": ["W", "W", "W", "W", "C", "C", "C", "C", "W", "W", "W", "W", "C", "C", "C", "C", "W", "W", "W", "W", "W", "W", "W", "W", "W", "W", "W", "W", "C", "C", "C", "C", "W", "W", "W", "W", "C", "C", "C", "C", "W", "W", "W", "W", "W", "W", "W", "W", "W", "W", "W", "W", "C", "C", "C", "C", "W", "W", "W", "W", "C", "C", "C", "C", "W", "W", "W", "W", "W", "W", "W", "W", "Sn", "Sn", "Sn", "Sn", "Sn", "Sn", "Sn", "Sn", "Sn", "Sn", "Sn", "Sn", "Sn", "Sn", "Sn", "Sn", "Sn", "Sn", "Sn", "Sn", "Sn", "Sn", "Sn", "Sn", "Sn", "Sn", "Sn", "Sn", "Sn", "Sn", "Sn", "Sn", "Sn", "Sn", "Sn", "Sn", "Sn", "Sn", "Sn", "Sn"], "positions_angstrom": [[0.336, 6.706, 5.623], [4.184, 13.702, 5.623], [2.642, 4.711, 5.773], [6.491, 11.707, 5.773], [2.204, 1.266, 5.622], [6.052, 8.263, 5.622], [0.563, 4.571, 5.5], [4.412, 11.567, 5.5], [5.583, 4.457, 6.158], [2.419, 11.454, 6.158], [0.819, 2.601, 6.373], [4.668, 9.598, 6.373], [4.114, 6.001, 6.308], [0.95, 12.998, 6.308], [5.733, 2.38, 6.342], [2.569, 9.376, 6.342], [3.662, 2.369, 6.717], [0.498, 9.366, 6.717], [5.795, 0.372, 6.924], [2.631, 7.369, 6.924], [1.677, 0.063, 7.44], [5.526, 7.06, 7.44], [0.806, 5.139, 7.73], [4.655, 12.136, 7.73], [3.631, 4.931, 8.267], [7.48, 11.927, 8.267], [5.86, 3.022, 8.517], [2.696, 10.019, 8.517], [3.779, 2.855, 8.732], [0.615, 9.852, 8.732], [2.195, 6.405, 8.719], [6.044, 13.402, 8.719], [1.697, 2.727, 8.983], [5.546, 9.723, 8.983], [3.946, 0.824, 9.302], [0.782, 7.821, 9.302], [0.277, 4.201, 9.532], [4.126, 11.198, 9.532], [1.859, 0.703, 9.532], [5.708, 7.7, 9.532], [6.784, 0.562, 9.76], [3.621, 7.56, 9.754], [5.81, 5.638, 10.018], [2.655, 12.635, 10.044], [1.742, 5.32, 10.502], [5.61, 12.309, 10.505], [3.941, 3.515, 10.749], [0.795, 10.52, 10.737], [6.744, 3.154, 11.261], [3.619, 10.153, 11.248], [2.036, 1.285, 11.574], [5.908, 8.261, 11.582], [6.947, 1.094, 11.82], [3.798, 8.072, 11.802], [6.911, 3.827, 13.328], [3.843, 10.792, 13.383], [4.826, 0.92, 12.01], [1.678, 7.925, 11.951], [3.948, 5.976, 12.201], [0.806, 13.003, 12.191], [3.45, 2.406, 12.562], [7.354, 9.419, 12.545], [1.873, 5.956, 12.584], [5.758, 12.917, 12.603], [6.809, 5.742, 12.595], [3.662, 12.733, 12.584], [1.982, 3.884, 12.956], [5.883, 10.864, 12.948], [4.83, 3.622, 13.475], [1.754, 10.649, 13.394], [7.075, 1.816, 13.776], [3.906, 8.752, 13.721], [8.994, 8.73, 15.698], [11.203, 11.731, 15.606], [5.418, 14.66, 15.073], [6.743, 17.321, 16.061], [8.098, 5.516, 15.472], [6.37, 7.924, 14.611], [7.145, 11.213, 15.608], [8.903, 13.508, 14.877], [10.136, 16.519, 15.462], [11.746, 19.929, 15.106], [4.242, 6.119, 18.181], [5.738, 8.854, 18.494], [7.337, 11.789, 18.483], [8.826, 14.48, 18.449], [10.399, 17.368, 18.34], [8.671, 7.843, 18.484], [10.22, 10.61, 18.491], [4.733, 13.45, 18.466], [6.176, 16.084, 18.603], [7.856, 19.127, 18.426], [9.189, 8.775, 21.328], [10.729, 11.573, 21.328], [5.256, 14.372, 21.328], [6.795, 17.171, 21.328], [7.65, 5.976, 21.328], [5.298, 8.075, 21.328], [6.838, 10.874, 21.328], [8.377, 13.672, 21.328], [9.917, 16.471, 21.328], [11.456, 19.27, 21.328], [4.144, 5.976, 24.262], [5.683, 8.775, 24.262], [7.223, 11.573, 24.262], [8.762, 14.372, 24.262], [10.302, 17.171, 24.262], [8.805, 8.075, 24.262], [10.344, 10.874, 24.262], [4.871, 13.672, 24.262], [6.41, 16.471, 24.262], [7.95, 19.27, 24.262]]}, "structure_relaxed_by_DFT": {"cell_angstrom": [[7.013, 0.0, 0.0], [0.685, 13.993, 0.0], [0.0, 0.0, 29.762]], "elements": ["W", "W", "W", "W", "C", "C", "C", "C", "W", "W", "W", "W", "C", "C", "C", "C", "W", "W", "W", "W", "W", "W", "W", "W", "W", "W", "W", "W", "C", "C", "C", "C", "W", "W", "W", "W", "C", "C", "C", "C", "W", "W", "W", "W", "W", "W", "W", "W", "W", "W", "W", "W", "C", "C", "C", "C", "W", "W", "W", "W", "C", "C", "C", "C", "W", "W", "W", "W", "W", "W", "W", "W", "Sn", "Sn", "Sn", "Sn", "Sn", "Sn", "Sn", "Sn", "Sn", "Sn", "Sn", "Sn", "Sn", "Sn", "Sn", "Sn", "Sn", "Sn", "Sn", "Sn", "Sn", "Sn", "Sn", "Sn", "Sn", "Sn", "Sn", "Sn", "Sn", "Sn", "Sn", "Sn", "Sn", "Sn", "Sn", "Sn", "Sn", "Sn", "Sn", "Sn"], "positions_angstrom": [[0.336, 6.706, 5.623], [4.184, 13.702, 5.623], [2.642, 4.711, 5.773], [6.491, 11.707, 5.773], [2.204, 1.266, 5.622], [6.052, 8.263, 5.622], [0.563, 4.571, 5.5], [4.412, 11.567, 5.5], [5.583, 4.457, 6.158], [2.419, 11.454, 6.158], [0.819, 2.601, 6.373], [4.668, 9.598, 6.373], [4.114, 6.001, 6.308], [0.95, 12.998, 6.308], [5.733, 2.38, 6.342], [2.569, 9.376, 6.342], [3.662, 2.369, 6.717], [0.498, 9.366, 6.717], [5.795, 0.372, 6.924], [2.631, 7.369, 6.924], [1.677, 0.063, 7.44], [5.526, 7.06, 7.44], [0.806, 5.139, 7.73], [4.655, 12.136, 7.73], [3.631, 4.931, 8.267], [7.48, 11.927, 8.267], [5.86, 3.022, 8.517], [2.696, 10.019, 8.517], [3.779, 2.855, 8.732], [0.615, 9.852, 8.732], [2.195, 6.405, 8.719], [6.044, 13.402, 8.719], [1.697, 2.727, 8.983], [5.546, 9.723, 8.983], [3.946, 0.824, 9.302], [0.782, 7.821, 9.302], [0.277, 4.201, 9.532], [4.126, 11.198, 9.532], [1.859, 0.703, 9.532], [5.708, 7.7, 9.532], [6.779, 0.571, 9.757], [3.615, 7.573, 9.754], [5.833, 5.637, 10.042], [2.676, 12.634, 10.059], [1.761, 5.316, 10.492], [5.623, 12.303, 10.497], [3.944, 3.56, 10.739], [0.808, 10.548, 10.734], [6.762, 3.152, 11.26], [3.637, 10.166, 11.257], [2.017, 1.282, 11.56], [5.874, 8.255, 11.578], [6.936, 1.111, 11.815], [3.778, 8.101, 11.81], [6.899, 3.823, 13.294], [3.801, 10.816, 13.38], [4.819, 0.96, 11.986], [1.659, 7.974, 11.938], [3.923, 6.003, 12.21], [0.796, 13.031, 12.202], [3.421, 2.451, 12.509], [7.317, 9.454, 12.523], [1.82, 5.996, 12.542], [5.715, 12.952, 12.562], [6.756, 5.737, 12.558], [3.602, 12.731, 12.559], [1.969, 3.916, 12.953], [5.856, 10.89, 12.922], [4.806, 3.619, 13.451], [1.7, 10.646, 13.418], [7.119, 1.829, 13.756], [3.935, 8.8, 13.71], [9.05, 8.752, 15.711], [11.174, 11.922, 15.693], [5.469, 14.695, 14.97], [6.711, 17.331, 15.991], [8.029, 5.538, 15.479], [6.363, 7.872, 14.62], [7.055, 11.107, 15.643], [8.741, 13.439, 14.932], [10.139, 16.499, 15.39], [11.66, 19.981, 15.077], [4.256, 6.161, 18.123], [5.749, 8.846, 18.368], [7.4, 11.876, 18.442], [8.895, 14.553, 18.348], [10.401, 17.401, 18.222], [8.638, 7.772, 18.443], [10.225, 10.546, 18.378], [4.717, 13.379, 18.466], [6.163, 16.031, 18.495], [7.826, 19.04, 18.432], [9.209, 8.818, 21.243], [10.748, 11.617, 21.243], [5.275, 14.416, 21.243], [6.815, 17.214, 21.243], [7.669, 6.02, 21.243], [5.318, 8.118, 21.243], [6.857, 10.917, 21.243], [8.397, 13.716, 21.243], [9.936, 16.515, 21.243], [11.476, 19.313, 21.243], [4.163, 6.02, 24.176], [5.703, 8.818, 24.176], [7.242, 11.617, 24.176], [8.782, 14.416, 24.176], [10.321, 17.214, 24.176], [8.824, 8.118, 24.176], [10.364, 10.917, 24.176], [4.891, 13.716, 24.176], [6.43, 16.514, 24.176], [7.97, 19.313, 24.176]]}, "work_of_adhesion_is_capped": "The calculated work to part is larger than the metal's own work of cohesion, so the work of adhesion is the latter. The work to part is the interface's, and a margin of under about 0.1 J/m² doesn't settle which would break first.", "run_times": ["search of a film's placings with PET-MAD (112 atoms): 107 s on 16 vCPUs (AMD EPYC).", "r²SCAN+rVV10 relaxation of a slab, 5 runs (40 to 112 atoms): 62 to 1,883 s each on 16 vCPUs (AMD EPYC, Intel Xeon)."]}